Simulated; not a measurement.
{"formula": "TmCoSn", "space_group": "Pnma", "property": "magnetic ordering temperature, exchange couplings and magnons", "method": {"name": "r²SCAN linear response, with a classical Monte Carlo", "program": "Our DFT code and UppASD 6.0.2"}, "notes": ["The spins are turned slightly, with all the electrons free to relax, and the energy is mapped on E = −Σ J e·e over pairs of unit vectors, so a positive J favours parallel spins.", "The model leaves out anisotropy, which can hold a collinear order against a small gain.", "The Curie–Weiss temperature is much rougher than an ordering temperature, and can have the wrong sign where couplings compete.", "A coupling's neighbours are the number of such pairs that an atom of its first site has, on average.", "The values leave out spin–orbit coupling.", "The remaining notes are on the crystal's structure and ground state.", "Tm is calculated as trivalent, with its 4f electrons held in the core, so their moment and levels are left out. Its PAW file is pslibrary's, regenerated with an added f projector that was set by agreement with VASP.", "r²SCAN puts the magnetic metals Cr, Fe and Co too low in energy beside many of their compounds, so one that has been made can seem unstable, most of all where that element is among its competing phases.", "The ground state's values with spin–orbit coupling are our DFT code's without it, plus the changes that VASP finds in r²SCAN, since our DFT code can't add it with our PAW files that hold 4f electrons in the core.", "r²SCAN can give a metal moments that are too large, or that the real one lacks, and can choose the wrong order."], "caution": "Some of these results are doubtful; see the notes after them.", "values": {"neel_temperature_without_4f_moments_K": null, "mean_field_temperature_without_4f_moments_K": null, "curie_weiss_temperature_without_4f_moments_K": -100, "model_keeps_the_order": false, "magnon_bandwidth_meV": null, "mean_spins_with_what_they_induce_μB": {"Co": 1.3}, "chief_couplings": [{"pair": "Co–Co", "distance_Å": 3.36, "neighbours": 2, "spins": "parallel", "J_meV": 29.6}, {"pair": "Co–Co", "distance_Å": 4.52, "neighbours": 2, "spins": "opposed", "J_meV": -3.4}, {"pair": "Co–Co", "distance_Å": 4.54, "neighbours": 2, "spins": "parallel", "J_meV": -15.3}, {"pair": "Co–Co", "distance_Å": 4.54, "neighbours": 4, "spins": "opposed", "J_meV": -9.8}, {"pair": "Co–Co", "distance_Å": 5.51, "neighbours": 2, "spins": "parallel", "J_meV": 2.3}, {"pair": "Co–Co", "distance_Å": 5.9, "neighbours": 2, "spins": "opposed", "J_meV": -1.2}, {"pair": "Co–Co", "distance_Å": 6.41, "neighbours": 4, "spins": "opposed", "J_meV": -1.4}]}, "structure": {"cell": {"a": 7.197, "b": 4.545, "c": 7.403}, "sites": [["Tm", "4c", 0.0227, 0.25, 0.2146], ["Co", "4c", 0.3418, 0.25, 0.9345], ["Sn", "4c", 0.2118, 0.25, 0.6024]], "relaxed_in": "r²SCAN", "starting_structure": "a calculated one from the Materials Project"}, "ground_state": {"method": "r²SCAN", "program": "our DFT code", "energy_above_hull_meV_per_atom": 14, "magnetic_order_without_4f_moments": "antiferromagnetic"}, "notes_on_the_results": {"notes": ["In this calculation it is a metal. The 4f spins of Tm are left out, since those electrons are held in the core. So these results are for the other spins alone. In the real crystal the 4f spins couple to those, which can change the order, its temperature and its magnons, most where the other spins' own couplings are weak.", "All of one atom's couplings add up to: Co +92.9 meV. In such a sum each counts as positive where it favours this order. The model fades them out between 12 and 24 Å, and each sum is of the faded ones, though the chief couplings are given whole. In the model, parallel spins lie 59 meV per spin above this order, with the structure held.", "Cooled in UppASD, the model ends in a spiral or canted state, 0.29 meV per spin below this order. That gain is 0.6% of the cooled state's energy. In that state the Co–Co pairs at 3.36 Å that are parallel in this order have a mean cosine of +0.92, and the Co–Co pairs at 4.54 Å that are parallel in this order have a mean cosine of +0.71.", "In a classical Monte Carlo (UppASD) the cooled state orders at 223 K, against 361 K in mean field. Since that state isn't the collinear order that was calculated, neither of its temperatures is given as a value. Couplings from small turns may not hold so far from the calculated order, so they suggest only that turning some spins would lower it.", "The response is on a k-mesh of 432 points, with a smearing of 0.1 eV.", "A metal's distant couplings converge slowly. In our test on 142 metals of up to 16 atoms, by the force theorem, a k-mesh 1.5 times as fine, with the couplings faded out by 36 Å, changed the mean-field temperature by a median 1%. It changed those stiffnesses and magnon speeds that we would give as values by a median 3%, and one in ten by over 14%, and it reversed the order's stability against small turns in 9 of the metals.", "The remaining notes are on the crystal's structure and ground state.", "Learned potentials relaxed some other structures of this formula and put them higher, and DFT didn't calculate them, so one may still be lower.", "A non-collinear magnetic order, of which none was calculated, is likely to be lower."]}, "run_times": {"this_property": ["Our DFT code, r²SCAN single point (12 atoms, 60 k-points, spin-polarised, light settings): 20 s on 4 vCPUs (AMD EPYC).", "Our DFT code, r²SCAN single point with exchange couplings (12 atoms, 432 k-points, spin-polarised): 12 min on 16 vCPUs (Intel Xeon).", "UppASD, classical Heisenberg Monte Carlo temperature scan with the model's ground state (4 spins and 1,912 couplings per cell, supercells of some thousands of spins): 17 min on 2 vCPUs (AMD EPYC).", "UppASD, classical Heisenberg Monte Carlo temperature scan with the model's ground state, repeated with runs 16 times as long (4 spins and 1,912 couplings per cell, supercells of some thousands of spins): 10 min on 16 vCPUs (AMD EPYC).", "Together these used 6.5 vCPU-hours."]}}